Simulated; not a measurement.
{"formula": "La2AgSn8", "space_group": "P4/mmm", "property": "optical response and colour of a metal", "method": {"name": "r²SCAN", "program": "dft", "known_error": "In our tests on 21 metals, its reflectance near 633 nm missed the measured one by 4 percentage points in the median, but by 19 to 28 in copper, TiN and AuAl₂, and in an earlier test by 38 in VN."}, "notes": ["The spectrum is that of independent particles, without local fields or spin–orbit coupling. The free electrons' damping isn't calculated, but taken as 0.1 eV. The transitions between bands are smeared by 0.1 eV, and their lifetimes, which would smooth peaks and dips, are left out.", "A reflectance is a flat surface's at normal incidence, and the colour is that of its mirror reflection in daylight. They and ε are means over polarisations. The film is free-standing and has that mean ε, and the sunlight is AM1.5G. The sphere is far smaller than the wavelength, and a value for a range is a mean over photon energy.", "r²SCAN misplaces the f levels of La, so the transitions from or to them are unreliable.", "The lowest plasmon is taken as the first energy at which ε₁ rises through zero with an ε₂ under 2, or under 5 if that zero is sharp. The strongest peak of energy loss can lie far higher. Over 8 eV ε₁ often grazes zero, so the plasmon can be many eV wide, and another zero could have counted. Its energy hasn't been tested against measurement.", "The remaining notes are on the crystal's structure and ground state.", "r²SCAN puts grey tin, the reference for Sn, about 0.1 eV per atom too far below white tin, the metal (against the real difference in Mehl et al., arXiv:2010.07168). So a metal's formation energy can be about 0.1 eV too high for each Sn atom, as our fit to measured intermetallics also finds, with a wide scatter. That changes its energy above the hull only where elemental Sn is a competing phase."], "values": {"unscreened_plasma_energy_of_free_electrons_eV": 5.0, "least_unscreened_plasma_energy_over_polarisations_eV": 4.66, "polarisation_of_plasmon_and_onset": "none, as they are those of the mean ε", "lowest_plasmon_eV": 13.08, "interband_onset_eV": null, "reflectance_percent": {"450 nm": 66, "550 nm": 72, "633 nm": 76, "650 nm": 76}, "permittivity_at_633_nm": {"ε1": -20, "ε2": 19}, "interband_ε2": {"0.5 eV": 157, "0.75 eV": 95, "1 eV": 64, "1.25 eV": 43, "1.5 eV": 31, "2 eV": 18, "3 eV": 12, "5 eV": 5.9}, "plasmonic_quality_−ε1/ε2_at_633_nm": 1.1, "colour_CIELAB": {"L*": 88, "a*": 0, "b*": 5, "C*": 5}, "sunlight_absorbed_by_an_opaque_piece_percent": 24, "daylight_through_a_10_nm_film_percent": 22, "width_of_hyperbolic_range_eV": 0.0, "absorption_of_a_small_sphere_in_water_um2_per_um3": {"400 to 700 nm": 14, "700 to 1350 nm": 2.3}, "mean_interband_ε2_from_800_to_2500_nm": 70}, "structure": {"cell": {"a": 4.758, "c": 13.329}, "sites": [["La", "2g", 0, 0, 0.3248], ["Ag", "1a", 0, 0, 0], ["Sn", "2e", 0, 0.5, 0.5], ["Sn", "2h", 0.5, 0.5, 0.3093], ["Sn", "4i", 0, 0.5, 0.1297]], "relaxed_in": "r²SCAN", "starting_structure": "a calculated one from the Alexandria database"}, "ground_state": {"method": "r²SCAN", "program": "dft", "energy_above_hull_meV_per_atom": 98, "magnetic_order": "none"}, "notes_on_the_results": {"notes": ["The free electrons' plasma energy is 5.00 eV (5.2 across c and 4.7 along c). With the transitions between bands, the lowest plasmon lies at 13.08 eV, where the mean ε₁ rises through zero and ε₂, with the free electrons' part, is 0.32.", "The mean ε₂ of the transitions between bands is already over 1 at 0.3 eV, the lowest energy that is looked at, so no onset is given. A clear window, in which it stays under 1 just above the plasmon, is looked for only where the plasmon lies under 5 eV.", "At 633 nm, depending on the polarisation, it reflects 75% across c and 78% along c, a contrast of 3 points.", "The absorption of a small sphere of it in water has no strong, clear peak between 0.5 and 5 eV, but rises to 80 μm² per μm³ by 5 eV. The sphere's plasmon needs ε₁ near −3.5 and a small ε₂."]}, "run_times": {"this_property": ["r²SCAN single point with independent-particle optics (11 atoms, 196 k-points, 98-point k-mesh for the optics, 185 bands, k·p interpolation between the k-points): 2.5 min on 4 vCPUs (AMD EPYC)."]}}